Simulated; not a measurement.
{"formula": "Bi2ZnFeO6", "space_group": "R3", "property": "lattice thermal conductivity", "of": {"temperature_K": 600}, "method": {"name": "the phonons' Boltzmann equation with three-phonon, four-phonon and isotope scattering but none by spins, and wave-like tunnelling between branches, on forces from r²SCAN+U", "program": "The DFT code, phono3py 4.13 and FourPhonon 1.3, with our own scripts for the force constants", "known_error": "Our test against measurement left out runs that failed such a check."}, "notes": ["The crystal is taken as perfectly ordered, and any mixing of its elements on one kind of site, as in a solid solution, would usually lower the conductivity, and greatly if their masses differ widely.", "An element's sites are numbered in the order in which the structure lists them.", "Wavevectors q are in the reciprocal axes of the conventional cell.", "The vibrations are calculated without spin–orbit coupling, which can shift them with such heavy atoms.", "The remaining notes are on the crystal's structure and ground state.", "In our tests on oxides, the gap in r²SCAN with a U missed measured ones by 0.5 eV on average, and was about as often too wide as too narrow.", "r²SCAN+U can choose the wrong magnetic order, or give one to a crystal that really has none."], "caution": "Some of these results are doubtful; see the notes after them.", "values": {"conductivity_W_per_m_K": null}, "structure": {"cell": {"a": 5.564, "c": 14.193}, "sites": [["Bi", "3a", 0, 0, 0], ["Bi", "3a", 0, 0, 0.4926], ["Zn", "3a", 0, 0, 0.2193], ["Fe", "3a", 0, 0, 0.7141], ["O", "9b", 0.0723, 0.7097, 0.2794], ["O", "9b", 0.0902, 0.3484, 0.7766]], "relaxed_in": "r²SCAN+U (U = 2.5 eV on Fe)", "starting_structure": "a calculated one from the Alexandria database"}, "ground_state": {"method": "r²SCAN+U", "program": "dft", "energy_above_hull_meV_per_atom": 88, "magnetic_order": "antiferromagnetic", "kind_of_order_is_decided_in_this_method": false}, "notes_on_the_results": {"notes": ["The conductivity isn't settled, since the fitted force constants miss the cubic forces by 35.8%, where the limit is 25%. That is a failure of the fit, which in a magnet or a metal can come of the electrons changing their state as the atoms move.", "Its phonons' widths are on average 12.0% of their frequencies, where we trust this perturbation theory only up to 8%. The solution itself came to 1.55 W/(m K), as a mean over directions. That and the figures below may be far off, and count as no values. In our tests, crystals that were too anharmonic mostly came out at 0.4 to 0.9 times their measured conductivities, but CuI at 4 times. The force constants were fitted to the forces in 70 randomly displaced supercells, without the long-range forces of Born charges, for which the crystal's gap in r²SCAN+U is too narrow.", "By direction, the solution came to 1.66 W/(m K) in the plane of a and b, and 1.33 along c.", "The forces are those of the antiferromagnetic state that was calculated, at 0 K. Its spins or orbitals then have less symmetry than the crystal, so the fit averages the force constants over their domains, and misses the harmonic forces by 7.6%. Heat that the spins carry is left out, and so is their scattering of phonons. That scattering would lower the lattice's part, above all where the spins are disordered. In our test at 300 K, MnF₂, MnO and MnTe, and NiO and Fe₂O₃ with a U, came out at 0.7 to 1.4 times their measured conductivities, but Cr₂O₃ at 3.4 times.", "The heat capacity is 3.13 MJ/(m³ K). In displacements as large as classical thermal motion's, the cubic forces are 27% of the harmonic ones. The strongest bonds set that figure, which says little of a loosely held atom. Over all the modes, most of which carry little heat, the phonons' widths are on average 12.0% of their frequencies. Four-phonon collisions make 19% of the scattering of those that carry the heat.", "Half of the heat is carried by phonons below 42 cm⁻¹, and nine tenths below 183, in a spectrum that reaches 587. Half is carried by free paths of over 12 nm, in modes that hold 0.40% of the heat capacity. Half is carried by phonons that are faster than 2.2 km/s, and half by those that live longer than 4.9 ps. These medians follow whichever modes still carry the heat, so more scattering can raise them.", "By frequency, in steps of 50 cm⁻¹ from zero, the shares of the heat are 60, 25, 4, 3, 2, 1 and 1%, with 5% above 350. By branch, counted from the lowest at each wavevector, the first 6 carry 18, 34, 29, 2, 2 and 4%, and the other 24 together 12%.", "These are the 8 modes with the largest shares of the heat on this mesh of 1,089 wavevectors, each with its number of equivalent wavevectors, its frequency, speed and lifetime, and their joint share: branch 3 at q = (1/11, 0, 0), ×6, 33 cm⁻¹, 5.1 km/s, 12 ps, 9.8%; branch 2 at q = (1/11, 0, 0), ×6, 16 cm⁻¹, 2.5 km/s, 18 ps, 3.8%; branch 2 at q = (0, 1/11, 1/3), ×6, 26 cm⁻¹, 2.4 km/s, 17 ps, 3.5%; branch 2 at q = (1/11, 0, 1/3), ×6, 25 cm⁻¹, 2.3 km/s, 17 ps, 3.2%; branch 3 at q = (1/11, 0, 1/3), ×6, 44 cm⁻¹, 4.2 km/s, 5.0 ps, 3.1%; branch 1 at q = (0, 1/11, 1/3), ×6, 24 cm⁻¹, 2.4 km/s, 15 ps, 3.1%; branch 1 at q = (1/11, 0, 0), ×6, 15 cm⁻¹, 2.3 km/s, 16 ps, 2.9%; branch 3 at q = (1/11, 1/11, 0), ×6, 55 cm⁻¹, 4.4 km/s, 5.0 ps, 2.7%. The modes nearest Γ also stand for the longer waves that the mesh misses, so their shares, and those of the lowest frequencies, depend on the mesh. The four-phonon rates are sampled at random, so the lifetime and share of a mode that is scattered mostly that way can be far off.", "It would be 14% higher without four-phonon scattering, the same with one isotope of each element, and the same by relaxation times, which treat every collision as resisting the flow. Tunnelling between modes gives 44% of it, or 0.69 W/(m K), which is left out of the shares of the heat above. Our own correction for the longest sound waves, which phono3py's mesh samples poorly, gives 8% of the conductivity. In grains of 100 nm, whose walls scatter every phonon, it is 1.40 W/(m K), or 90% as much. That includes 0.69 W/(m K) of tunnelling, which was calculated again with the walls' scattering added to the modes' widths. Of the heat in those grains, tunnelling aside, half is carried below 45 cm⁻¹ and nine tenths below 222, and the lowest three branches carry 77%. With tunnelling, the conductivity within such a grain is 1.50 W/(m K) along a, 1.50 along b and 1.22 along c. Tunnelling isn't calculated again for the mean values without four-phonon scattering and with one isotope of each element, but is held at 0.69 W/(m K).", "By the fitted force constants, the lowest optical mode at Γ is 101 cm⁻¹, moving the atoms mostly perpendicular to c, with 86% of its kinetic energy on Bi (57% on Bi2 and 29% on Bi1); and the lowest mode of the waves that double the cell, at q = (1/2, 0, 1/2), is 52 cm⁻¹, moving the atoms mostly perpendicular to c, with 70% of its kinetic energy on Bi (48% on Bi2 and 23% on Bi1) and 16% on O (11% on O2). A mode can be low because its atoms are heavy, so these shares needn't show which atom is held most loosely.", "At 600 K its phonons are strongly damped. Heat then also shifts their frequencies, which is left out, and can change the value by a third or more.", "A separate calculation of its harmonic spectrum, by frozen waves, found no imaginary mode at its own wavevectors.", "The remaining notes are on the crystal's structure and ground state.", "The magnetic order is undecided, since the states that were compared may fill their orbitals differently.", "In its magnetic order, a distortion strains the crystal by up to 0.5% and shifts atoms by up to 0.02 Å, which is averaged out in the structure that is given."]}, "run_times": {"this_property": ["Drawing of randomly displaced supercells: 2 s on 4 vCPUs (AMD EPYC).", "r²SCAN+U single point, 74 runs (spin-polarised): from 74 s (60 atoms, 3×3×3 k-mesh) to 8.9 min (100 atoms, 48 k-points) on 16 vCPUs, summing to 3.9 h.", "phono3py and FourPhonon, phonon Boltzmann transport with three-phonon scattering and randomly sampled four-phonon processes, after a fit of force constants to given forces (10 atoms, 1,089 three-phonon q-points): 5.3 min on 16 vCPUs (AMD EPYC).", "Together these used 64 vCPU-hours."]}}